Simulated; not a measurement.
{"formula": "RbAu2F7", "space_group": "C2/c", "property": "Mössbauer parameters", "of": {"nucleus": "197Au"}, "method": {"name": "r²SCAN", "program": "dft", "known_error": "Those of linear gold(I) were 11 to 38% too small, and those of square-planar gold(III) up to 1.9 mm/s off, most of all where the measured one is near zero."}, "notes": ["Spin–orbit coupling is left out, which can move the gradients at and beside Au. In our tests it moved some heavy elements' by next to nothing, and Bi's in Bi₂Se₃ by over half.", "The remaining notes are on the crystal's structure and ground state.", "In our tests on compounds of Rh, Ir, Pd, Pt or Au with oxygen or a halogen, the gap in r²SCAN was typically 30 to 50% narrower than HSE06's, which may itself be too wide.", "With spin–orbit coupling a gap in r²SCAN is usually too narrow, so it needn't be nearer the real one than the gap without."], "structure": {"cell": {"a": 11.186, "b": 10.187, "c": 7.46, "beta": 124.69}, "sites": [["Rb", "4e", 0, 0.1895, 0.25], ["Au", "8f", 0.1876, 0.3962, 0.8476], ["F", "4e", 0, 0.693, 0.25], ["F", "8f", 0.1292, 0.0296, 0.055], ["F", "8f", 0.1389, 0.4522, 0.4475], ["F", "8f", 0.2375, 0.2432, 0.7499]], "relaxed_in": "r²SCAN", "starting_structure": "a guess, made by putting other elements into another crystal's structure, and relaxing or resizing it with learned potentials"}, "values": {"sites": {"Au": {"isomer_shift_mm_per_s": null, "quadrupole_splitting_mm_per_s": -2.78, "Vzz_1e21_V_per_m2": -24.3, "asymmetry": 0.7, "Vzz_axis": "at 89° to its shortest bond (to F)"}}}, "ground_state": {"method": "r²SCAN", "program": "dft", "energy_above_hull_meV_per_atom": 2, "magnetic_order": "none"}, "notes_on_the_results": {"notes": ["The parameters are for atoms at rest. Velocities are for the γ ray of 77.3 keV. The splitting has the sign of eQVzz, for the ground level's tabulated quadrupole moment Q of +547 mb (Stone, IAEA, INDC(NDS)-0833, 2021).", "At Au the isomer shift comes out as −0.73 mm/s.", "By Löwdin's projections in the DFT code, Au's d orbitals hold 8.83 electrons, and dxy + dx²−y² − (dxz + dyz)/2 − dz² is −0.89, with z along the axis of Vzz. These counts move charge from anions to cations, so they compare only between sites with like neighbours, and to about 0.03 electron. A positive imbalance makes Vzz more positive, but uneven p orbitals, which aren't counted, often outweigh it.", "The isomer shift is against a source in Pt, from the density at the nucleus by a straight line that is fitted to the measured shifts of 12 sites. It misses those by nearly a fifth of their range, so the shift isn't given as a value."]}, "run_times": {"this_property": ["r²SCAN single point with electric field gradients (20 atoms, 120 k-points): 58 s on 4 vCPUs (Intel Xeon).", "r²SCAN single point (20 atoms, 120 k-points): 13 s on 16 vCPUs (Intel Xeon).", "Together these used 7.3 vCPU-minutes."]}}